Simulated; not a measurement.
{"formula": "CrFe2GaC", "space_group": "P4/mmm", "property": "optical response and colour of a metal", "method": {"name": "r²SCAN", "program": "dft", "known_error": "In our tests on 21 metals, its reflectance near 633 nm missed the measured one by 4 percentage points in the median, but by 19 to 28 in copper, TiN and AuAl₂, and in an earlier test by 38 in VN."}, "notes": ["The spectrum is that of independent particles, without local fields or spin–orbit coupling. The free electrons' damping isn't calculated, but taken as 0.1 eV. The transitions between bands are smeared by 0.1 eV, and their lifetimes, which would smooth peaks and dips, are left out.", "A reflectance is a flat surface's at normal incidence, and the colour is that of its mirror reflection in daylight. They and ε are means over polarisations. The film is free-standing and has that mean ε, and the sunlight is AM1.5G. The sphere is far smaller than the wavelength, and a value for a range is a mean over photon energy. The dip is the lowest clear local minimum from 390 to 750 nm, and its place is only rough.", "These are the figures of the magnetic order that is given, and can change much with that order. The plasma energy and colour can be far off if the moments are false. Its magnetic order, with its orbitals, has less symmetry than the structure, and so adds to any difference between polarisations. Domains, or warmth, would average that part out.", "The lowest plasmon is taken as the first energy at which ε₁ rises through zero with an ε₂ under 2, or under 5 if that zero is sharp. The strongest peak of energy loss can lie far higher. Over 8 eV ε₁ often grazes zero, so the plasmon can be many eV wide, and another zero could have counted. Its energy hasn't been tested against measurement.", "The remaining notes are on the crystal's structure and ground state.", "r²SCAN puts the magnetic metals Cr, Fe and Co too low in energy beside many of their compounds, so one that has been made can seem unstable, most of all where that element is among its competing phases.", "r²SCAN can give a metal moments that are too large, or that the real one lacks, and can choose the wrong order."], "caution": "The crystal's structure or ground state is in some doubt; see the notes after the results.", "values": {"unscreened_plasma_energy_of_free_electrons_eV": 2.71, "polarisation_of_plasmon_and_onset": "along c", "lowest_plasmon_eV": 17.47, "interband_onset_eV": null, "reflectance_percent": {"450 nm": 43, "550 nm": 46, "633 nm": 50, "650 nm": 50}, "permittivity_at_633_nm": {"ε1": 3.7, "ε2": 19}, "dip_in_reflectance": {"wavelength_nm": 390, "reflectance_percent": 40}, "interband_ε2": {"0.5 eV": 39, "0.75 eV": 33, "1 eV": 27, "1.25 eV": 25, "1.5 eV": 22, "2 eV": 18, "3 eV": 13, "5 eV": 12}, "colour_CIELAB": {"L*": 74, "a*": 2, "b*": 4, "C*": 4}, "sunlight_absorbed_by_an_opaque_piece_percent": 50, "daylight_through_a_10_nm_film_percent": 28, "width_of_hyperbolic_range_eV": null, "absorption_of_a_small_sphere_in_water_um2_per_um3": {"400 to 700 nm": 13, "700 to 1350 nm": 5.0}, "mean_interband_ε2_from_800_to_2500_nm": 29}, "structure": {"cell": {"a": 3.812, "c": 3.877}, "sites": [["Cr", "1a", 0, 0, 0], ["Fe", "2e", 0, 0.5, 0.5], ["Ga", "1c", 0.5, 0.5, 0], ["C", "1b", 0, 0, 0.5]], "relaxed_in": "r²SCAN", "starting_structure": "a calculated one from the Alexandria database"}, "ground_state": {"method": "r²SCAN", "program": "dft", "energy_above_hull_meV_per_atom": 141, "magnetic_order": "ferrimagnetic"}, "notes_on_the_results": {"notes": ["The free electrons' plasma energy is 2.71 eV (2.7 across c and 2.8 along c). The plasmon is given for light polarised along c, where the crystal conducts best. That polarisation's ε₁ first rises through zero at 0.44 eV, but with an ε₂ of 53 that is too damped to count as a plasmon. The lowest zero that is sharp, or has little loss, is the plasmon at 17.47 eV.", "For light polarised along c, the ε₂ of the transitions between bands is already over 1 at 0.3 eV, the lowest energy that is looked at, so no onset is given. A clear window, in which it stays under 1 just above the plasmon, is looked for only where the plasmon lies under 5 eV.", "At 633 nm, by axis, ε is 4.3 + 16i across c and 2.4 + 24i along c. Depending on the polarisation, the reflectance runs from 45 to 55%, a contrast of 10 points.", "The absorption of a small sphere of it in water has no strong, clear peak between 0.5 and 5 eV, but rises to 41 μm² per μm³ by 5 eV. The sphere's plasmon needs ε₁ near −3.5 and a small ε₂.", "From 0.3 eV, the lowest energy that is looked at, to 0.85 eV, ε₁ is negative for one polarisation and positive for another, and that is the widest of several such stretches. But to count as hyperbolic it has to be larger in size than ε₂ in both, and no such range is 0.05 eV wide. Within that stretch it comes nearest at 0.36 eV, where ε is −10 + 54i across c and −14 + 62i along c.", "The order of its spins splits polarisations that the structure makes alike, so its contrast between polarisations and any hyperbolic range may owe something to that order, and aren't given as values.", "The remaining notes are on the crystal's structure and ground state.", "Against the structure on which the magnetic orders were first compared, the lowest one's relaxation strains the crystal by up to 2.4%."]}, "run_times": {"this_property": ["r²SCAN single point with independent-particle optics (10 atoms, 9×9×9 k-mesh, 134 bands, k·p interpolation between the k-points, spin-polarised): 2.2 min on 16 vCPUs (Intel Xeon)."]}}